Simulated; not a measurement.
{"formula": "CoFe2(PO4)3", "space_group": "R-3c", "property": "relaxed structure and formation energy", "method": {"name": "r²SCAN+U (U = 2.3 eV on Co and 2.5 eV on Fe)", "program": "dft", "known_error": "On oxides and halides with a U in our tests, it missed measured formation enthalpies by 0.03 eV per atom and volumes by 1% on average. Its competing phases and elements may have used any of our builds. Put on one zero, their energies agreed within 0.13 meV per atom in nine of ten, but about one magnetic run in fifty ended in another state."}, "notes": ["A learned potential took the relaxation's first steps, and DFT finished it. No distortion of lower symmetry was looked for, except any that an order of spins or orbitals brings, so the crystal may be unstable against one.", "The hull is built from a list of measured and predicted phases of these elements, in the same method. Most of those were relaxed by a learned potential and then loosely by DFT, which in a few left the potential's cell as it was.", "The energies of the metals with a U, and of O₂, F₂ and Cl₂, each have a shift that is fitted to measured formation enthalpies.", "A label such as O1 counts that element's sites, in the structure's order.", "Through its 6 O, Co shares faces with 2 Fe, and corners with 6 P. Through its 6 O, Fe shares a face with 1 Co, and corners with 6 P. Through its 4 O, P shares corners with 2 Co and 4 Fe.", "The formation energy is relative to Co's fitted energy, Fe's fitted energy, black P (measured enthalpies usually start from red P or else from white P, which lies higher) and O₂'s fitted energy.", "In our tests on oxides, the gap in r²SCAN with a U missed measured ones by 0.5 eV on average, and was about as often too wide as too narrow.", "r²SCAN+U can choose the wrong magnetic order, or give one to a crystal that really has none."], "caution": "Some of these results are doubtful; see the notes after them.", "values": {"formation_energy_eV_per_atom": -2.061, "energy_above_hull_meV_per_atom": 60, "band_gap_eV": 0.66, "gap_is_direct": false, "least_direct_gap_eV": 0.7, "density_g_per_cm3": 3.56, "volume_Å3_per_atom": 11.79, "magnetic_order": "antiferromagnetic", "kind_of_order_is_decided_in_this_method": false, "net_moment_μB_per_formula_unit": 0.0, "dimensions_of_bonding": 3, "is_polar": false, "nearest_neighbours_Å": {"P–O": 1.51, "Fe–O": 1.9, "Co–O": 2.06}, "neighbours": {"Co": "6 O at 2.06 Å [CoO₆ octahedron, angles 77 to 103°]", "Fe": "6 O (3 at 1.90 and 3 at 2.09 Å) [FeO₆ octahedron, uneven bonds, angles 75 to 102°]", "P": "4 O (2 at 1.51 and 2 at 1.56 Å)", "O1": "1 P at 1.56 Å, 1 Co at 2.06 Å and 1 Fe at 2.09 Å", "O2": "1 P at 1.51 Å and 1 Fe at 1.90 Å (P–O–Fe 150°)"}, "shortest_distances_of_other_pairs_Å": {"Co–Fe": 2.92}, "lowest_mixture_of_other_formulas": [{"formula": "Co3Fe4(PO4)6", "space_group": "P-1", "share_of_atoms": 0.685, "formation_energy_eV_per_atom": -2.156, "structure_is_from": "the Materials Project"}, {"formula": "Fe4(P2O7)3", "space_group": "P2_1/c", "share_of_atoms": 0.287, "formation_energy_eV_per_atom": -2.243, "structure_is_from": "the Materials Project"}, {"formula": "O2", "share_of_atoms": 0.028}], "energy_above_that_mixture_meV_per_atom": 60}, "structure": {"cell": {"a": 8.566, "c": 20.042}, "sites": [["Co", "6b", 0, 0, 0], ["Fe", "12c", 0, 0, 0.1457], ["P", "18e", 0.2983, 0, 0.25], ["O", "36f", 0.0099, 0.177, 0.9285], ["O", "36f", 0.0128, 0.2053, 0.3121]], "relaxed_in": "r²SCAN+U (U = 2.3 eV on Co and 2.5 eV on Fe)", "before_relaxation": {"source": "a calculated one from the Alexandria database", "space_group": "R-3c", "cell": {"a": 8.651, "c": 20.287}, "sites": [["Co", "6b", 0, 0, 0], ["Fe", "12c", 0, 0, 0.145], ["P", "18e", 0.2974, 0, 0.25], ["O", "36f", 0.0093, 0.1772, 0.9282], ["O", "36f", 0.0118, 0.2044, 0.3118]]}}, "notes_on_the_results": {"notes": ["No other structure of this formula was found to lie lower.", "The magnetic order is undecided, since the runs disagree on how the lowest states rank.", "Against the structure on which the magnetic orders were first compared, the lowest one's relaxation strains the crystal by up to 2.2% and shifts atoms by up to 0.09 Å.", "Occupations of the d shells' natural orbitals, out of 1 for each spin, with U = 2.3 eV on Co and 2.5 eV on Fe: Co, majority 1.00 × 3, 0.99 × 2 and minority 1.00, 0.34, 0.30, 0.13, 0.12; Fe, majority 1.00, 0.99 × 4 and minority 0.22 × 2, 0.11 × 2, 0.08.", "The electrons with a U may settle in several states, and this is the lowest that a search found in this cell.", "The band gap is indirect, from the zone-boundary point k = (0, 0, 1.5) to Γ. The least direct gap lies at a point near k = (0, 0.02, 0.27). Here k is in the reciprocal axes of the conventional cell."]}, "run_times": {"relaxation_and_ground_state": ["The learned potential PET-OMat, first guess at the structure, which DFT may not use (36 atoms): 11 s on 4 vCPUs (AMD EPYC).", "r²SCAN+U single point (36 atoms, 3×3×3 k-mesh, spin-polarised): 66 s on 4 vCPUs (AMD EPYC).", "r²SCAN+U single point, 2 runs (light settings): 36 s (36 atoms, 4×4×4 k-mesh) and 5.8 min (72 atoms, 32 k-points, spin-polarised) on 16 vCPUs.", "r²SCAN+U search for the lowest filling of the orbitals, 3 runs (36 atoms, spin-polarised, light settings): from 58 s (6 k-points) to 26 min (9 k-points) on 4 vCPUs (AMD EPYC), summing to 42 min.", "r²SCAN+U single point, 24 runs (spin-polarised): from 15 s (36 atoms, 16 k-points, light settings) to 5.5 min (36 atoms, 4×4×4 k-mesh, light settings) on 16 vCPUs (AMD EPYC), summing to 32 min.", "r²SCAN+U single point, 6 runs (36 atoms, 3×3×3 k-mesh, spin-polarised): 66 s to 2.0 min each on 4 vCPUs (AMD EPYC), summing to 8.4 min.", "r²SCAN+U relaxation, 13 runs (36 atoms, spin-polarised): from 75 s (192 k-points, 2 steps) to 10 min (105 k-points, 15 steps) on 16 vCPUs, summing to 49 min.", "r²SCAN+U single point with band energies, 3 runs (36 atoms, 105 k-points, spin-polarised): from 51 s (bands at 15 k-points) to 1.8 min (bands at 197 k-points) on 16 vCPUs (AMD EPYC), summing to 3.8 min.", "Together these used 28 vCPU-hours."]}}